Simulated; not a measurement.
{"formula": "Cu3Au7Al2", "space_group": "P-1", "property": "Bader charges", "method": {"name": "r²SCAN, with Bader's analysis of the density", "program": "our DFT code", "known_error": "In our tests on over 100 crystals, our DFT code's and VASP's mean charges of an element differed by 0.01 e in the median, and by about 0.3 e at most, in perchlorates, where our DFT code's match a calculation with all the electrons."}, "notes": ["Sites are numbered by element in the order of the structure's list, and are given only where an element's atoms differ by 0.05 e or more.", "A Bader charge is not an oxidation state: in a salt it's usually smaller, and in an alloy it also counts how the atoms share the space.", "Our own script averages the atoms' charges, and gives any maximum of the density on a bond between two like atoms of a non-metal or metalloid to those atoms.", "Electrons between the atoms, as in an electride, count as an atom's unless the density has a maximum there.", "The values leave out spin–orbit coupling."], "structure": {"cell": {"a": 4.144, "b": 4.763, "c": 10.822, "alpha": 99.51, "beta": 90.77, "gamma": 112.98}, "sites": [["Cu", "1a", 0, 0, 0], ["Cu", "2i", 0.4874, 0.9518, 0.6096], ["Au", "1e", 0.5, 0.5, 0], ["Au", "2i", 0.165, 0.3189, 0.5473], ["Au", "2i", 0.2092, 0.428, 0.2793], ["Au", "2i", 0.4679, 0.9327, 0.8506], ["Al", "2i", 0.11, 0.2252, 0.7771]], "relaxed_in": "r²SCAN", "starting_structure": "a calculated one from the Alexandria database"}, "values": {"mean_charges_e": {"Cu": 0.27, "Au": -0.66, "Al": 1.9}, "charges_of_unlike_sites_e": {"Au1": -0.63, "Au2": -0.52, "Au3": -0.66, "Au4": -0.81}, "mean_basin_volumes_Å3": {"Cu": 11.8, "Au": 20.6, "Al": 6.9}}, "ground_state": {"method": "r²SCAN", "program": "our DFT code", "energy_above_hull_meV_per_atom": 56, "magnetic_order": "none"}, "run_times": {"this_property": ["Our DFT code, r²SCAN single point with Bader charges (12 atoms, 480 k-points): 72 s on 16 vCPUs (Intel Xeon)."]}}